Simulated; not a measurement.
{"formula": "Sr2SiO4", "space_group": "Pnma", "property": "vacancy", "of": {"defect": "Sr vacancy", "charge": 0}, "method": {"name": "r²SCAN supercell, relaxed in a fixed cell", "program": "dft", "known_error": "In 25 pure metals the vacancy's energy was 0.3 eV from the measured one on average and up to 1.1 eV off, and five vacancies other than O's in compounds with a gap were 0.2 to 1.1 eV too low; no alloy or metallic compound was checked, and of magnetic compounds only two oxides, whose O vacancies were 0.3 and 0.9 eV too high."}, "notes": ["Only the neutral defect was calculated, though in a crystal with a gap a charged one may cost less.", "An element's sites are numbered in the order in which the structure lists them.", "The remaining notes are on the crystal's structure and ground state.", "A real form can lie above another if it is made at high pressure or temperature. DFT can also misrank two forms, as r²SCAN puts rutile above anatase, and hcp Co above bcc.", "The gap in r²SCAN is typically 20 to 30% too narrow, by our tests."], "caution": "Some of these results are doubtful; see the notes after them.", "structure": {"cell": {"a": 7.075, "b": 5.603, "c": 9.818}, "sites": [["Sr", "4c", 0.0036, 0.25, 0.1964], ["Sr", "4c", 0.3449, 0.25, 0.925], ["Si", "4c", 0.2788, 0.25, 0.5796], ["O", "4c", 0.0072, 0.25, 0.9262], ["O", "4c", 0.1838, 0.25, 0.4263], ["O", "8d", 0.1986, 0.0121, 0.6553]], "relaxed_in": "r²SCAN", "starting_structure": "a calculated one from the Materials Project"}, "values": {"formation_energy_with_its_atom_put_in_its_element_eV": null, "element_as": null, "change_of_net_moment_muB": null}, "ground_state": {"method": "r²SCAN", "program": "dft", "energy_above_hull_meV_per_atom": 6, "magnetic_order": "none"}, "notes_on_the_results": {"notes": ["Another defect let the crystal relax to a form that is 2 meV per atom lower, so the crystal is unstable at 0 K, and these numbers are for the undistorted form.", "Its energy isn't settled. Of the 77 atoms over 5.0 Å away, it moves 2 by more than the 0.5 Å that is allowed. The largest such move is O's 0.59 Å, so the supercell may be too small for it, or the crystal unstable. It changes the moments of atoms over 5.0 Å away by up to 0.3 μB, so either its own holes or electrons have settled far from it, or the whole supercell has turned magnetic. In a supercell of 112 atoms that repeats every 12.1 Å, the calculation gave 9.05 eV for the vacancy on Sr2, against fcc Sr (space group Fm-3m, ferromagnetic in r²SCAN, unlike the real metal; the moments lower that metal by about 8 meV per Sr atom). The cell's net moment changed by 2.00 μB. A lone vacancy's energy in this crystal may be very different, so nothing here counts as a value. A learned potential (PET-OMat) finds the crystal itself ready to distort, which may be its own error, so DFT started from the undistorted crystal. There was no general search for other minima, and one may be lower. Four further starting structures for DFT, on one of the sites, had a new bond between two of the vacancy's anions. Those gave no clearly lower form.", "The remaining notes are on the crystal's structure and ground state.", "The crystal lies 6 meV per atom above another structure of this formula, one from the Materials Project in space group P2_1/c."]}, "run_times": {"this_property": ["The learned potential PET-OMat, relaxations of a supercell with a vacancy (111 atoms, 2 defect positions): 2.6 min on 16 vCPUs (AMD EPYC).", "r²SCAN relaxation in a fixed cell, 10 runs (4 k-points): from 54 s (111 atoms, 8 steps) to 2.6 min (111 atoms, spin-polarised, 11 steps) on 16 vCPUs (AMD EPYC), summing to 16 min.", "r²SCAN single point, 17 runs (111 atoms, spin-polarised): from 38 s to 2.4 min (both of those: 4 k-points) on 16 vCPUs, summing to 19 min.", "r²SCAN single point, 2 runs (28 atoms): 14 s (16 k-points) and 28 s (64 k-points) on 4 vCPUs (AMD EPYC).", "Together these used 10 vCPU-hours.", "Its runs, timed or not, include those on the perfect crystal, but not any shared ones behind its element's energy."]}}